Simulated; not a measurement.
{"material": "amorphous TiO₂", "defect": "interstitial C", "method": "These results are calculated by density functional theory, in the hybrid HSE06 unless a key names another functional. The film is modelled by 6 periodic cells, with no surface, which were chosen from 8 for a low energy and a wide gap. First the learned potential PET-MAD-S 1.6 quenched them from the melt at about 50 K/ps, with springs to keep hot anions from pairing. r²SCAN then aged each by keeping whichever of over 100 local disturbances lowered it, and r²SCAN+rVV10 relaxed it to zero stress. Plain r²SCAN then relaxed its atoms once more. Each site is a random hollow of a cell. The film only relaxes about the defect, and isn't melted or annealed with it, so an impurity that was there during growth may be bonded otherwise. The search can move the defect by a bond or more, and to another place at each charge. Our plane-wave PAW DFT code relaxed each charge at fixed volume and spin, first in r²SCAN (500 eV) from distorted starts and from the neighbouring charges' structures, and then in HSE06 (450 eV) from the best of those, at Γ. Spin–orbit coupling and zero-point motion are left out. Charged cells have Kumagai and Oba's correction, and vertical levels that of Gake et al., both in our own code, with the film's dielectric constants from perturbation theory in r²SCAN, at Γ in one to three of its cells. A carrier that is trapped away from the defect gets a point charge of its own, even in a neutral cell. Where such a neutral has one pair and no spin, the defect's point charge is shifted by the dipole of the ions' moves. With a distant carrier the correction is rough, and can be off by more than the error stated below.", "known_error": "In our tests, mostly on vacancies, H and main-group guests in oxides and nitrides, a site's thermodynamic level in HSE06 moved by 0.05 eV in VASP at the same structures (root mean square), by 0.2 in a cell four times as large, and by 0.2 with 60% more starts, which moved a mean of six sites by 0.1. Most hardly moved, and a few by 1 eV or more. Those starts moved HSE06's vertical levels by 0.4 eV, and formation energies in both HSE06 and r²SCAN by 0.2, apart from two sites in Si₃N₄. Where we compared them, HSE06's gaps of such cells lay from about 1.5 eV under measured ones (SiO₂ and AlN) to about 1 over (Nb₂O₅), so whether a level near an edge is in a real film's gap isn't settled.", "check_against_measurements": "In HSE06, eleven vertical levels in amorphous oxides were 0.9 eV from measured absorption, photoemission and detrapping energies (root mean square), which misses our bar of 0.6, though an absorption also has the attraction that these leave out. The error in a change was 1.2 eV, against 2.1 for predicting none. HSE06's thermodynamic levels in two silicate glasses failed against redox potentials in melts: under 80% of pairs were in order, and changes were worse than predicting none. A melt compensates each charge and these cells don't, and the errors follow the defect's charge, by about 1 eV for each unit.", "definitions": "A level is the Fermi level at which two relaxed charges are equal in energy, whatever barrier lies between them. A vertical level keeps the atoms of its first charge, and has no attraction between electron and hole. Each method's edges are its own highest filled and lowest empty levels of the same cell with nothing added. They can be tail states, and they and the film's own traps can lie on the miscoordinated atoms that a fast quench leaves. U is the level at which a charge gains an electron less that at which it loses one. It is given only at sites where every carrier is on or beside the defect, and the spin on the C changes in both steps with no bond between anions made or broken, so its mean needn't be the difference of the mean levels. A carrier counts as spread if under about half of it lies in a sphere of 15 atoms' volume. So small a cell can't hold a shallow, hydrogen-like state. A state with no unpaired electron is spin-restricted. Some vertical levels' final states were also tried with two unpaired electrons, of parallel or opposed spins, and the lowest that is on or beside the defect counts. Each method has its own state of each charge, which is the lowest that it found before any correction, except that one with a spread carrier has to be 0.7 eV lower to count, and one with a carrier trapped elsewhere 0.5 eV. Charges that weren't tried can be lower, as the film itself can trap further carriers. A bond is any contact within 0.45 Å of the covalent radii's sum that no third atom bridges at over 80°. But two cations, or two anions, that have two N or O neighbours in common count as bonded only if they share a filled orbital near the gap. Formation energies have the Fermi level at the method's own valence edge, and exchange atoms with graphite. They leave out what the glass itself gained, where undoing the defect shows a gain. If the C held all the change, its formal valence would be the charge. An atom's spin or share is that in its Voronoi cell. Where a state lists contacts between the film's cations, two that have an N or O neighbour in common appear only if they share a filled orbital near the gap. A real bond can be missing from that list.", "charges_tried": ["+4", "+3", "+2", "+1", "0", "−1", "−2", "−3", "−4"], "site": "1 of 6", "place_angstrom": [3.74, 2.61, 2.29], "the_host_cells_atoms_by_number_of_bonds_in_r2scan": {"O": {"2": 14, "3": 55, "4": 3}, "Ti": {"4": 1, "5": 11, "6": 22, "7": 2}}, "structure_before_relaxing_made_from_the_r2scan_host": {"lattice_angstrom": [[10.664, 0.099, 0.021], [0.099, 10.546, 0.112], [0.021, 0.118, 11.075]], "positions_angstrom": {"O1": [8.8, 3.4, 10.56], "O2": [9.72, 7.33, 10.16], "O3": [4.75, 6.49, 8.78], "O4": [3.1, 1.81, 10.62], "O5": [5.94, 9.86, 2.09], "O6": [5.13, 2.06, 8.07], "O7": [6.82, 10.5, 8.27], "O8": [3.29, 4.92, 2.75], "O9": [7.16, 10.32, 5.16], "O10": [10.29, 5.09, 1.02], "O11": [1.79, 2.48, 8.04], "O12": [2.86, 7.14, 7.31], "O13": [4.77, 0.85, 5.67], "O14": [10.26, 10.37, 5.11], "O15": [7.7, 7.9, 4.35], "O16": [4.46, 7.49, 2.28], "O17": [3.17, 9.18, 0.49], "O18": [6.52, 1.99, 11.0], "O19": [8.03, 10.03, 11.21], "O20": [10.56, 7.24, 7.83], "O21": [1.97, 7.42, 9.89], "O22": [2.68, 9.36, 2.98], "O23": [3.44, 0.05, 8.22], "O24": [3.84, 6.53, 4.94], "O25": [1.55, 10.35, 9.68], "O26": [4.18, 1.03, 3.21], "O27": [5.15, 9.0, 4.48], "O28": [8.65, 10.0, 3.05], "O29": [1.54, 6.83, 1.8], "O30": [9.84, 3.79, 7.91], "O31": [1.67, 1.27, 3.7], "O32": [7.6, 3.96, 4.65], "O33": [9.68, 2.14, 3.57], "O34": [9.09, 7.87, 1.73], "O35": [2.23, 4.7, 11.14], "O36": [9.08, 6.11, 3.54], "O37": [8.79, 5.57, 6.03], "O38": [9.51, 9.46, 8.94], "O39": [1.17, 9.17, 7.6], "O40": [0.3, 9.16, 2.86], "O41": [4.83, 3.27, 4.34], "O42": [8.1, 3.45, 1.87], "O43": [4.47, 4.78, 6.66], "O44": [0.3, 9.07, 0.34], "O45": [8.47, 1.62, 6.17], "O46": [6.2, 7.94, 11.08], "O47": [2.41, 3.32, 5.16], "O48": [3.74, 4.14, 9.2], "O49": [6.92, 1.63, 3.42], "O50": [5.19, 10.28, 10.47], "O51": [0.47, 2.68, 10.43], "O52": [5.61, 3.86, 1.54], "O53": [7.49, 5.64, 0.33], "O54": [6.21, 4.44, 9.73], "O55": [10.56, 7.53, 4.98], "O56": [2.18, 8.62, 5.2], "O57": [6.32, 6.72, 5.97], "O58": [9.71, 1.13, 1.04], "O59": [5.24, 8.75, 7.02], "O60": [1.5, 4.92, 8.7], "O61": [6.12, 5.5, 3.34], "O62": [4.41, 6.05, 11.19], "O63": [0.78, 4.79, 3.56], "O64": [0.85, 3.05, 1.94], "O65": [8.29, 8.88, 6.92], "O66": [8.31, 1.38, 9.09], "O67": [10.45, 3.67, 5.52], "O68": [1.2, 5.61, 6.14], "O69": [10.38, 1.09, 7.86], "O70": [7.39, 6.85, 8.74], "O71": [2.15, 0.57, 5.9], "O72": [7.06, 3.81, 7.34], "Ti73": [9.82, 2.92, 1.1], "Ti74": [3.1, 5.91, 9.79], "Ti75": [6.64, 3.42, 3.13], "Ti76": [5.33, 3.8, 8.12], "Ti77": [3.32, 10.65, 10.24], "Ti78": [4.73, 5.55, 1.94], "Ti79": [8.93, 7.76, 8.34], "Ti80": [7.44, 5.97, 4.61], "Ti81": [0.98, 4.05, 7.27], "Ti82": [3.41, 1.68, 4.71], "Ti83": [3.72, 8.1, 3.95], "Ti84": [9.38, 8.11, 3.58], "Ti85": [5.81, 10.7, 3.7], "Ti86": [1.64, 8.59, 1.57], "Ti87": [0.62, 2.85, 3.87], "Ti88": [0.65, 8.61, 9.5], "Ti89": [4.6, 6.89, 6.95], "Ti90": [1.29, 10.05, 4.34], "Ti91": [9.83, 2.5, 9.2], "Ti92": [6.24, 6.41, 10.04], "Ti93": [1.54, 0.41, 7.6], "Ti94": [1.39, 4.95, 1.73], "Ti95": [1.28, 7.54, 6.52], "Ti96": [9.12, 6.42, 0.58], "Ti97": [3.77, 4.58, 4.9], "Ti98": [5.05, 0.29, 7.38], "Ti99": [10.35, 5.62, 4.93], "Ti100": [9.4, 9.91, 1.3], "Ti101": [5.06, 8.83, 0.93], "Ti102": [8.68, 0.77, 4.37], "Ti103": [2.23, 3.2, 9.84], "Ti104": [8.46, 3.6, 6.33], "Ti105": [6.75, 8.65, 5.86], "Ti106": [7.0, 3.58, 0.18], "Ti107": [6.84, 0.49, 10.09], "Ti108": [8.76, 10.77, 7.73], "C109": [3.74, 2.61, 2.29]}}, "gap_in_hse06_ev": 4.27, "gap_in_r2scan_ev": 3.01, "levels": [{"charges": "+4/+3", "above_valence_edge_in_hse06_ev": 3.25, "below_conduction_edge_in_hse06_ev": 1.02, "above_valence_edge_in_r2scan_ev": 3.12, "notes_on_hse06": ["Here the spin changes on the atoms beside the C, and hardly on the C itself."]}, {"charges": "+3/+2", "above_valence_edge_in_hse06_ev": 2.78, "below_conduction_edge_in_hse06_ev": 1.49, "above_valence_edge_in_r2scan_ev": 1.1, "notes_on_hse06": ["Here the spin changes on the atoms beside the C, and hardly on the C itself."]}, {"charges": "+2/+1", "above_valence_edge_in_hse06_ev": 3.34, "below_conduction_edge_in_hse06_ev": 0.92, "above_valence_edge_in_r2scan_ev": 2.64, "notes_on_hse06": ["Here the spin changes on the atoms beside the C, and hardly on the C itself."]}, {"charges": "+1/0", "above_valence_edge_in_hse06_ev": 3.91, "below_conduction_edge_in_hse06_ev": 0.36, "above_valence_edge_in_r2scan_ev": 2.97, "notes_on_hse06": ["Here the spin changes on the atoms beside the C, and hardly on the C itself."]}, {"charges": "0/−1", "above_valence_edge_in_hse06_ev": 3.19, "below_conduction_edge_in_hse06_ev": 1.08, "above_valence_edge_in_r2scan_ev": 2.9, "notes_on_hse06": ["Here a carrier lies mainly on the film's atoms beyond the defect's first neighbours at charge −1, in a trap that the film has anyway or that the defect made."]}, {"charges": "−1/−2", "above_valence_edge_in_hse06_ev": 3.67, "below_conduction_edge_in_hse06_ev": 0.6, "above_valence_edge_in_r2scan_ev": 3.11, "notes_on_hse06": ["Here a carrier lies mainly on the film's atoms beyond the defect's first neighbours at charge −1 and −2, in a trap that the film has anyway or that the defect made."]}, {"charges": "−2/−3", "above_valence_edge_in_hse06_ev": 3.87, "below_conduction_edge_in_hse06_ev": 0.4, "above_valence_edge_in_r2scan_ev": 3.13, "notes_on_hse06": ["Here a carrier lies mainly on the film's atoms beyond the defect's first neighbours at charge −2 and −3, in a trap that the film has anyway or that the defect made."]}, {"charges": "−3/−4", "above_valence_edge_in_hse06_ev": null, "below_conduction_edge_in_hse06_ev": null, "notes_on_hse06": ["Here there is no value, as our model of point charges can't reliably place the carriers of charge −4."]}, {"charges": "+4/+2", "above_valence_edge_in_hse06_ev": 3.02, "below_conduction_edge_in_hse06_ev": 1.25, "above_valence_edge_in_r2scan_ev": 2.11}, {"charges": "+1/−1", "above_valence_edge_in_hse06_ev": 3.55, "below_conduction_edge_in_hse06_ev": 0.72, "above_valence_edge_in_r2scan_ev": 2.94, "notes_on_hse06": ["Here a carrier lies mainly on the film's atoms beyond the defect's first neighbours at charge −1, in a trap that the film has anyway or that the defect made."]}, {"charges": "−2/−4", "above_valence_edge_in_hse06_ev": null, "below_conduction_edge_in_hse06_ev": null, "notes_on_hse06": ["Here there is no value, as our model of point charges can't reliably place the carriers of charge −4."]}], "vertical_levels": [{"from_charge": "+3", "to_charge": "+4", "above_valence_edge_in_hse06_ev": 2.17, "below_conduction_edge_in_hse06_ev": 2.1}, {"from_charge": "+2", "to_charge": "+3", "above_valence_edge_in_hse06_ev": -0.22, "below_conduction_edge_in_hse06_ev": 4.48, "notes_on_hse06": ["Here it lies within the valence band."]}, {"from_charge": "+1", "to_charge": "+2", "above_valence_edge_in_hse06_ev": 2.42, "below_conduction_edge_in_hse06_ev": 1.85}, {"from_charge": "0", "to_charge": "+1", "above_valence_edge_in_hse06_ev": 2.03, "below_conduction_edge_in_hse06_ev": 2.24}], "states_in_hse06": [{"charge": "+4", "unpaired_electrons": 0, "lowest_of_the_charges_tried_at_fermi_levels": "unknown, as one charge has no reliable energy", "formation_energy_in_r2scan_ev": -6.96, "correction_included_in_hse06_ev": 0.87, "bonds_of_the_added_C": "O at 1.26, O at 1.28, O at 1.29 Å", "unpaired_electrons_tried_in_either_method": [0], "starts": {"HSE06": 1, "r²SCAN": 8}, "largest_force_ev_per_angstrom": 0.009, "relaxed_positions_of_atoms_that_moved_over_0.15_angstrom": {"O1": [8.96, 3.41, 10.26], "O2": [9.82, 7.32, 10.05], "O3": [4.62, 6.7, 9.06], "O5": [5.79, 9.98, 2.27], "O6": [4.84, 2.12, 7.69], "O7": [6.75, 10.72, 8.27], "O8": [3.13, 4.94, 2.6], "O11": [1.61, 2.39, 8.17], "O12": [2.86, 6.92, 7.45], "O13": [4.68, 0.79, 5.45], "O18": [6.52, 2.19, 10.73], "O20": [10.42, 7.07, 7.5], "O24": [3.64, 6.39, 4.72], "O26": [4.13, 1.5, 3.11], "O30": [9.91, 3.61, 7.78], "O33": [9.52, 2.14, 3.51], "O35": [2.21, 4.86, 10.99], "O39": [1.23, 9.0, 7.72], "O41": [4.16, 3.35, 4.22], "O42": [8.13, 3.45, 1.56], "O43": [4.74, 5.03, 6.91], "O46": [6.14, 7.96, 11.24], "O47": [2.3, 3.25, 5.64], "O50": [5.23, 10.38, 10.6], "O52": [5.21, 3.27, 2.25], "O53": [7.69, 5.65, 0.15], "O54": [6.33, 4.6, 9.52], "O60": [1.49, 4.89, 8.47], "O61": [6.4, 5.34, 3.15], "O62": [5.09, 5.57, 11.58], "O63": [0.99, 4.76, 3.63], "O66": [8.54, 1.25, 9.12], "O68": [1.38, 5.53, 5.92], "O69": [10.43, 0.92, 7.7], "O70": [7.31, 7.03, 8.78], "O72": [7.11, 3.56, 7.35], "Ti73": [9.98, 2.9, 0.87], "Ti74": [2.77, 6.01, 9.24], "Ti75": [7.09, 3.41, 3.03], "Ti78": [4.81, 5.67, 2.15], "Ti81": [1.02, 3.84, 7.06], "Ti82": [3.08, 1.67, 5.0], "Ti85": [5.79, 10.74, 3.89], "Ti87": [0.44, 2.77, 3.75], "Ti88": [0.59, 8.68, 9.65], "Ti89": [4.71, 6.89, 7.22], "Ti91": [10.12, 2.32, 9.04], "Ti93": [1.55, 0.21, 7.73], "Ti94": [1.46, 5.02, 1.54], "Ti96": [9.25, 6.46, 0.51], "Ti97": [2.71, 4.88, 4.51], "Ti106": [7.32, 3.7, -0.25], "C109": [4.5, 2.73, 3.14]}}, {"charge": "+3", "unpaired_electrons": 1, "carriers": "on or beside the defect", "lowest_of_the_charges_tried_at_fermi_levels": "unknown, as one charge has no reliable energy", "formation_energy_in_r2scan_ev": -3.83, "correction_included_in_hse06_ev": 0.57, "bonds_of_the_added_C": "O at 1.27, O at 1.27, O at 1.29 Å", "atoms_with_most_spin": [{"atom": "Ti82", "spin": 0.82, "from_the_added_atom_angstrom": 2.6, "bonds": "O at 1.91, O at 1.95, O at 1.96, O at 2.04, O at 2.16, O at 2.18 Å"}], "other_minima": [{"uncorrected_energy_over_this_in_hse06_ev": 1.05, "unpaired_electrons": 1}], "unpaired_electrons_tried_in_either_method": [1], "starts": {"HSE06": 2, "r²SCAN": 19}, "largest_force_ev_per_angstrom": 0.019, "relaxed_positions_of_atoms_that_moved_over_0.15_angstrom": {"O1": [8.95, 3.41, 10.26], "O3": [4.62, 6.7, 9.08], "O5": [5.75, 9.98, 2.28], "O6": [4.83, 2.13, 7.65], "O7": [6.75, 10.72, 8.28], "O8": [3.13, 4.92, 2.6], "O11": [1.6, 2.38, 8.17], "O12": [2.86, 6.91, 7.46], "O13": [4.75, 0.7, 5.47], "O18": [6.51, 2.18, 10.73], "O20": [10.39, 7.07, 7.52], "O24": [3.65, 6.38, 4.72], "O26": [4.17, 1.53, 3.15], "O30": [9.91, 3.61, 7.78], "O31": [1.52, 1.31, 3.87], "O33": [9.49, 2.14, 3.51], "O35": [2.21, 4.85, 10.99], "O39": [1.23, 8.98, 7.75], "O41": [4.22, 3.4, 4.24], "O42": [8.13, 3.44, 1.56], "O43": [4.76, 5.03, 6.93], "O46": [6.13, 7.96, 11.26], "O47": [2.33, 3.34, 5.72], "O52": [5.24, 3.28, 2.26], "O53": [7.68, 5.64, 0.17], "O54": [6.32, 4.59, 9.53], "O60": [1.48, 4.89, 8.49], "O61": [6.42, 5.35, 3.15], "O62": [5.08, 5.56, 11.59], "O63": [0.99, 4.74, 3.63], "O66": [8.54, 1.25, 9.13], "O68": [1.36, 5.55, 5.94], "O69": [10.42, 0.91, 7.7], "O70": [7.3, 7.02, 8.8], "O71": [2.07, 0.37, 5.97], "O72": [7.12, 3.56, 7.37], "Ti73": [9.98, 2.89, 0.86], "Ti74": [2.77, 6.01, 9.25], "Ti75": [7.11, 3.39, 3.03], "Ti78": [4.81, 5.65, 2.17], "Ti81": [1.03, 3.85, 7.06], "Ti82": [3.13, 1.73, 5.06], "Ti85": [5.79, 10.73, 3.92], "Ti87": [0.43, 2.75, 3.74], "Ti88": [0.6, 8.69, 9.66], "Ti89": [4.71, 6.88, 7.23], "Ti91": [10.12, 2.31, 9.03], "Ti92": [6.23, 6.5, 10.17], "Ti93": [1.55, 0.21, 7.69], "Ti94": [1.47, 5.01, 1.55], "Ti97": [2.71, 4.87, 4.53], "Ti101": [5.03, 8.96, 1.02], "Ti106": [7.31, 3.69, -0.25], "C109": [4.53, 2.75, 3.17]}}, {"charge": "+2", "unpaired_electrons": 0, "carriers": "on or beside the defect", "lowest_of_the_charges_tried_at_fermi_levels": "unknown, as one charge has no reliable energy", "formation_energy_in_r2scan_ev": -2.73, "correction_included_in_hse06_ev": 0.29, "bonds_of_the_added_C": "O at 1.26, O at 1.27, Ti at 2.20 Å", "other_minima": [{"uncorrected_energy_over_this_in_hse06_ev": 1.08, "unpaired_electrons": 0, "carriers": "some trapped elsewhere in the film"}], "unpaired_electrons_tried_in_either_method": [0, 2], "starts": {"HSE06": 2, "r²SCAN": 25}, "largest_force_ev_per_angstrom": 0.015, "relaxed_positions_of_atoms_that_moved_over_0.15_angstrom": {"O3": [4.7, 6.64, 8.86], "O5": [5.72, 10.06, 2.18], "O6": [5.37, 1.84, 8.54], "O7": [6.9, 10.37, 8.35], "O12": [2.82, 6.93, 7.44], "O13": [4.75, 0.69, 5.93], "O20": [10.42, 7.1, 7.54], "O24": [3.67, 6.56, 4.9], "O26": [4.2, 1.45, 3.62], "O30": [9.88, 3.72, 7.79], "O35": [2.23, 4.77, 10.96], "O39": [1.2, 9.05, 7.69], "O41": [4.35, 3.03, 6.17], "O42": [8.33, 3.5, 1.79], "O43": [4.8, 4.98, 6.82], "O47": [2.12, 3.22, 5.13], "O48": [3.75, 4.15, 9.01], "O52": [5.79, 3.8, 1.61], "O60": [1.48, 4.9, 8.46], "O61": [6.27, 5.46, 3.3], "O62": [4.72, 5.93, 11.36], "O68": [1.35, 5.55, 5.92], "O71": [2.08, 0.44, 5.97], "O72": [7.1, 3.66, 7.4], "Ti73": [9.98, 2.89, 0.9], "Ti74": [2.82, 6.02, 9.19], "Ti75": [6.99, 3.46, 2.98], "Ti76": [5.46, 3.58, 8.31], "Ti81": [0.97, 3.86, 7.02], "Ti82": [3.26, 1.64, 5.12], "Ti85": [5.74, 10.89, 3.79], "Ti89": [4.67, 7.04, 7.08], "Ti93": [1.48, 0.3, 7.71], "Ti94": [1.46, 4.97, 1.54], "Ti97": [2.7, 5.05, 4.54], "Ti98": [5.07, 0.18, 7.57], "C109": [4.19, 4.27, 5.96]}}, {"charge": "+1", "unpaired_electrons": 1, "carriers": "on or beside the defect", "lowest_of_the_charges_tried_at_fermi_levels": "unknown, as one charge has no reliable energy", "formation_energy_in_r2scan_ev": -0.09, "correction_included_in_hse06_ev": 0.11, "bonds_of_the_added_C": "O at 1.28, O at 1.29, Ti at 2.16 Å", "atoms_with_most_spin": [{"atom": "Ti97", "spin": 0.75, "from_the_added_atom_angstrom": 2.2, "bonds": "O at 1.90, O at 2.06, O at 2.08, O at 2.09, O at 2.09, C at 2.16 Å"}], "other_minima": [{"uncorrected_energy_over_this_in_hse06_ev": 0.82, "unpaired_electrons": 1}], "unpaired_electrons_tried_in_either_method": [1], "starts": {"HSE06": 2, "r²SCAN": 28}, "largest_force_ev_per_angstrom": 0.016, "relaxed_positions_of_atoms_that_moved_over_0.15_angstrom": {"O3": [4.69, 6.64, 8.83], "O5": [5.69, 10.08, 2.18], "O6": [5.38, 1.82, 8.56], "O7": [6.9, 10.35, 8.36], "O8": [3.27, 4.85, 2.61], "O12": [2.8, 6.92, 7.44], "O13": [4.76, 0.69, 5.95], "O20": [10.4, 7.13, 7.58], "O26": [4.2, 1.49, 3.66], "O30": [9.89, 3.71, 7.77], "O35": [2.21, 4.76, 10.96], "O39": [1.19, 9.04, 7.7], "O41": [4.28, 3.03, 6.29], "O42": [8.32, 3.51, 1.78], "O43": [4.84, 4.97, 6.83], "O47": [2.05, 3.18, 5.21], "O48": [3.77, 4.14, 9.04], "O52": [5.78, 3.8, 1.59], "O60": [1.51, 4.87, 8.47], "O61": [6.26, 5.46, 3.29], "O62": [4.68, 5.94, 11.32], "O68": [1.25, 5.54, 5.99], "O71": [2.09, 0.43, 5.97], "O72": [7.1, 3.64, 7.4], "Ti73": [9.98, 2.9, 0.9], "Ti74": [2.82, 6.0, 9.18], "Ti75": [6.98, 3.47, 2.97], "Ti76": [5.45, 3.56, 8.3], "Ti81": [0.98, 3.84, 6.98], "Ti82": [3.25, 1.66, 5.17], "Ti85": [5.73, 10.91, 3.8], "Ti89": [4.65, 7.01, 7.02], "Ti93": [1.48, 0.29, 7.72], "Ti94": [1.5, 4.95, 1.55], "Ti97": [2.72, 5.06, 4.59], "Ti98": [5.06, 0.16, 7.58], "C109": [4.14, 4.27, 6.01]}}, {"charge": "0", "unpaired_electrons": 0, "carriers": "on or beside the defect", "lowest_of_the_charges_tried_at_fermi_levels": "unknown, as one charge has no reliable energy", "formation_energy_in_r2scan_ev": 2.88, "bonds_of_the_added_C": "O at 1.36, O at 1.37, Ti at 2.07, Ti at 2.19 Å", "other_minima": [{"uncorrected_energy_over_this_in_hse06_ev": -0.48, "unpaired_electrons": 2, "carriers": "some trapped elsewhere in the film"}, {"uncorrected_energy_over_this_in_hse06_ev": -0.44, "unpaired_electrons": 2, "carriers": "some trapped elsewhere in the film"}, {"uncorrected_energy_over_this_in_hse06_ev": 0.18, "unpaired_electrons": 0}], "unpaired_electrons_tried_in_either_method": [0, 2], "starts": {"HSE06": 4, "r²SCAN": 33}, "largest_force_ev_per_angstrom": 0.031, "relaxed_positions_of_atoms_that_moved_over_0.15_angstrom": {"O3": [4.69, 6.64, 8.95], "O4": [3.05, 1.7, 10.74], "O5": [5.73, 10.05, 2.21], "O6": [5.27, 1.93, 8.36], "O8": [3.26, 4.78, 2.64], "O11": [1.86, 2.35, 8.2], "O12": [2.93, 7.16, 7.15], "O13": [4.7, 0.98, 5.84], "O20": [10.52, 7.17, 7.7], "O24": [3.61, 6.49, 4.72], "O26": [4.06, 1.38, 3.46], "O27": [5.02, 9.11, 4.56], "O30": [9.92, 3.68, 7.7], "O31": [1.52, 1.21, 3.72], "O32": [7.41, 4.0, 4.74], "O33": [9.58, 1.95, 3.52], "O41": [4.09, 3.61, 5.17], "O42": [8.27, 3.48, 1.79], "O43": [4.65, 4.84, 6.99], "O46": [6.23, 7.99, 11.24], "O47": [1.78, 3.1, 5.23], "O48": [3.94, 4.01, 9.48], "O49": [6.81, 1.73, 3.42], "O54": [6.34, 4.57, 9.75], "O57": [6.15, 6.79, 5.91], "O60": [1.94, 4.92, 8.6], "O63": [0.96, 4.88, 3.6], "O67": [10.03, 3.77, 5.11], "O68": [1.22, 5.57, 5.98], "O70": [7.33, 7.0, 8.8], "O72": [7.1, 3.7, 7.44], "Ti73": [9.94, 2.86, 0.87], "Ti75": [6.92, 3.5, 3.0], "Ti76": [5.45, 3.69, 8.34], "Ti81": [1.73, 3.99, 7.09], "Ti82": [3.17, 1.75, 4.97], "Ti85": [5.63, 10.91, 3.81], "Ti87": [0.45, 2.79, 3.81], "Ti89": [4.66, 7.01, 7.15], "Ti91": [9.95, 2.53, 9.01], "Ti92": [6.25, 6.53, 10.15], "Ti97": [2.68, 4.94, 4.61], "Ti99": [10.18, 5.62, 4.95], "Ti103": [2.36, 3.13, 9.88], "Ti106": [7.13, 3.64, 0.12], "C109": [3.67, 4.11, 6.37]}}, {"charge": "−1", "unpaired_electrons": 3, "carriers": "some trapped elsewhere in the film", "lowest_of_the_charges_tried_at_fermi_levels": "unknown, as one charge has no reliable energy", "formation_energy_in_r2scan_ev": 5.78, "correction_included_in_hse06_ev": -0.04, "bonds_of_the_added_C": "O at 1.28, O at 1.28, Ti at 2.16 Å", "atoms_with_most_spin": [{"atom": "Ti74", "spin": 0.85, "from_the_added_atom_angstrom": 4.0, "bonds": "O at 1.95, O at 1.97, O at 2.14, O at 2.16, O at 2.17, O at 2.22, O at 2.35 Å"}, {"atom": "Ti89", "spin": 0.83, "from_the_added_atom_angstrom": 2.9, "bonds": "O at 1.92, O at 1.99, O at 2.01, O at 2.01, O at 2.05, O at 2.27 Å"}, {"atom": "Ti97", "spin": 0.77, "from_the_added_atom_angstrom": 2.2, "bonds": "O at 1.87, O at 2.06, O at 2.07, O at 2.08, O at 2.08, C at 2.16 Å"}], "other_minima": [{"uncorrected_energy_over_this_in_hse06_ev": 0.02, "unpaired_electrons": 1}, {"uncorrected_energy_over_this_in_hse06_ev": 0.36, "unpaired_electrons": 1}, {"uncorrected_energy_over_this_in_hse06_ev": 1.08, "unpaired_electrons": 3}], "unpaired_electrons_tried_in_either_method": [1, 3], "starts": {"HSE06": 7, "r²SCAN": 32}, "largest_force_ev_per_angstrom": 0.031, "relaxed_positions_of_atoms_that_moved_over_0.15_angstrom": {"O3": [4.74, 6.77, 8.93], "O5": [5.69, 10.09, 2.23], "O6": [5.42, 1.79, 8.56], "O7": [6.93, 10.37, 8.36], "O8": [3.28, 4.85, 2.61], "O12": [2.77, 6.95, 7.5], "O13": [4.77, 0.7, 5.89], "O20": [10.44, 7.1, 7.64], "O21": [1.85, 7.5, 9.96], "O26": [4.16, 1.5, 3.64], "O31": [1.57, 1.17, 3.78], "O41": [4.24, 2.99, 6.33], "O42": [8.3, 3.5, 1.8], "O43": [4.83, 4.94, 6.85], "O46": [6.18, 7.99, 11.23], "O47": [2.05, 3.16, 5.19], "O48": [3.81, 4.05, 9.08], "O52": [5.77, 3.83, 1.57], "O59": [5.36, 8.83, 7.08], "O60": [1.51, 4.8, 8.54], "O61": [6.25, 5.47, 3.27], "O62": [4.57, 5.94, 11.28], "O67": [10.34, 3.71, 5.42], "O68": [1.27, 5.53, 6.01], "O71": [2.09, 0.41, 5.99], "O72": [7.12, 3.64, 7.4], "Ti73": [9.98, 2.9, 0.91], "Ti74": [3.04, 6.0, 9.5], "Ti75": [6.95, 3.48, 2.97], "Ti76": [5.46, 3.53, 8.3], "Ti81": [0.99, 3.9, 7.1], "Ti82": [3.22, 1.65, 5.16], "Ti85": [5.69, 10.92, 3.86], "Ti88": [0.61, 8.65, 9.66], "Ti92": [6.16, 6.53, 10.1], "Ti93": [1.48, 0.3, 7.75], "Ti94": [1.47, 4.95, 1.58], "Ti97": [2.71, 5.02, 4.6], "Ti98": [5.08, 0.11, 7.52], "Ti106": [7.1, 3.67, 0.11], "C109": [4.12, 4.24, 6.04]}}, {"charge": "−2", "unpaired_electrons": 2, "carriers": "some trapped elsewhere in the film", "lowest_of_the_charges_tried_at_fermi_levels": "unknown, as one charge has no reliable energy", "formation_energy_in_r2scan_ev": 8.89, "correction_included_in_hse06_ev": -0.07, "bonds_of_the_added_C": "O at 1.28, O at 1.28, Ti at 2.16 Å", "atoms_with_most_spin": [{"atom": "Ti108", "spin": 0.86, "from_the_added_atom_angstrom": 6.3, "bonds": "O at 1.99, O at 2.01, O at 2.03, O at 2.06, O at 2.12, O at 2.14 Å"}, {"atom": "Ti89", "spin": 0.84, "from_the_added_atom_angstrom": 2.9, "bonds": "O at 1.96, O at 1.97, O at 2.00, O at 2.00, O at 2.05, O at 2.27 Å"}, {"atom": "Ti81", "spin": 0.83, "from_the_added_atom_angstrom": 3.3, "bonds": "O at 1.96, O at 2.04, O at 2.05, O at 2.06, O at 2.07, O at 2.19 Å"}, {"atom": "Ti97", "spin": -0.72, "from_the_added_atom_angstrom": 2.2, "bonds": "O at 1.88, O at 2.06, O at 2.06, O at 2.06, O at 2.08, C at 2.16 Å"}], "other_minima": [{"uncorrected_energy_over_this_in_hse06_ev": 0.18, "unpaired_electrons": 2}, {"uncorrected_energy_over_this_in_hse06_ev": 0.46, "unpaired_electrons": 2}, {"uncorrected_energy_over_this_in_hse06_ev": 1.39, "unpaired_electrons": 0}], "unpaired_electrons_tried_in_either_method": [0, 2], "starts": {"HSE06": 4, "r²SCAN": 40}, "largest_force_ev_per_angstrom": 0.027, "relaxed_positions_of_atoms_that_moved_over_0.15_angstrom": {"O3": [4.62, 6.66, 8.93], "O5": [5.72, 10.07, 2.24], "O6": [5.4, 1.79, 8.55], "O7": [6.92, 10.34, 8.34], "O8": [3.26, 4.82, 2.61], "O11": [1.85, 2.3, 8.07], "O12": [2.73, 6.89, 7.48], "O13": [4.78, 0.69, 5.88], "O20": [10.42, 7.08, 7.63], "O26": [4.18, 1.46, 3.62], "O30": [9.79, 3.69, 7.75], "O31": [1.58, 1.15, 3.75], "O35": [2.2, 4.76, 10.98], "O39": [1.17, 9.05, 7.71], "O41": [4.2, 2.98, 6.31], "O42": [8.31, 3.49, 1.79], "O43": [4.78, 4.93, 6.84], "O47": [2.06, 3.14, 5.12], "O52": [5.76, 3.77, 1.6], "O60": [1.56, 4.8, 8.48], "O61": [6.28, 5.47, 3.25], "O62": [4.68, 5.89, 11.36], "O65": [8.27, 8.74, 6.86], "O67": [10.33, 3.7, 5.36], "O68": [1.24, 5.58, 5.94], "O71": [2.09, 0.41, 5.98], "O72": [7.03, 3.66, 7.35], "Ti73": [9.99, 2.9, 0.88], "Ti74": [2.79, 5.97, 9.22], "Ti75": [6.97, 3.46, 2.97], "Ti76": [5.43, 3.53, 8.3], "Ti81": [0.98, 3.79, 6.91], "Ti82": [3.23, 1.62, 5.14], "Ti85": [5.71, 10.88, 3.87], "Ti92": [6.09, 6.49, 10.1], "Ti93": [1.49, 0.33, 7.75], "Ti94": [1.5, 4.94, 1.53], "Ti97": [2.69, 5.03, 4.58], "Ti98": [5.1, 0.1, 7.52], "Ti103": [2.27, 3.21, 9.68], "C109": [4.08, 4.23, 6.02]}}, {"charge": "−3", "unpaired_electrons": 1, "carriers": "some trapped elsewhere in the film", "lowest_of_the_charges_tried_at_fermi_levels": "unknown, as one charge has no reliable energy", "formation_energy_in_r2scan_ev": 12.02, "correction_included_in_hse06_ev": -0.08, "bonds_of_the_added_C": "O at 1.28, O at 1.28, Ti at 2.16 Å", "atoms_with_most_spin": [{"atom": "Ti108", "spin": 0.87, "from_the_added_atom_angstrom": 6.3, "bonds": "O at 1.99, O at 2.02, O at 2.04, O at 2.06, O at 2.13, O at 2.14 Å"}, {"atom": "Ti89", "spin": 0.84, "from_the_added_atom_angstrom": 2.9, "bonds": "O at 1.96, O at 1.97, O at 2.00, O at 2.00, O at 2.05, O at 2.26 Å"}, {"atom": "Ti81", "spin": -0.83, "from_the_added_atom_angstrom": 3.3, "bonds": "O at 1.96, O at 2.03, O at 2.05, O at 2.06, O at 2.08, O at 2.18 Å"}, {"atom": "Ti73", "spin": -0.79, "from_the_added_atom_angstrom": 7.1, "bonds": "O at 1.91, O at 1.99, O at 1.99, O at 2.06, O at 2.08, O at 2.21 Å"}], "unpaired_electrons_tried_in_either_method": [1], "starts": {"HSE06": 2, "r²SCAN": 36}, "largest_force_ev_per_angstrom": 0.018, "relaxed_positions_of_atoms_that_moved_over_0.15_angstrom": {"O1": [8.81, 3.53, 10.46], "O3": [4.61, 6.66, 8.92], "O5": [5.7, 10.07, 2.25], "O6": [5.37, 1.8, 8.52], "O7": [6.91, 10.34, 8.34], "O8": [3.26, 4.83, 2.62], "O11": [1.9, 2.3, 8.01], "O12": [2.72, 6.89, 7.47], "O13": [4.77, 0.69, 5.87], "O20": [10.41, 7.08, 7.64], "O26": [4.18, 1.48, 3.62], "O30": [9.79, 3.69, 7.74], "O31": [1.58, 1.15, 3.75], "O32": [7.43, 3.98, 4.71], "O35": [2.19, 4.77, 10.95], "O39": [1.17, 9.05, 7.7], "O41": [4.21, 2.99, 6.27], "O42": [8.22, 3.53, 1.82], "O43": [4.77, 4.93, 6.82], "O47": [2.05, 3.15, 5.11], "O51": [0.49, 2.7, 10.26], "O60": [1.56, 4.79, 8.47], "O61": [6.25, 5.48, 3.25], "O62": [4.64, 5.92, 11.35], "O64": [1.01, 3.05, 1.91], "O67": [10.31, 3.7, 5.34], "O68": [1.23, 5.58, 5.94], "O71": [2.09, 0.4, 5.97], "O72": [7.04, 3.66, 7.37], "Ti73": [9.98, 2.95, 0.91], "Ti74": [2.8, 5.94, 9.22], "Ti75": [6.9, 3.48, 2.97], "Ti76": [5.42, 3.54, 8.3], "Ti81": [0.97, 3.78, 6.89], "Ti82": [3.21, 1.63, 5.13], "Ti85": [5.71, 10.89, 3.88], "Ti92": [6.08, 6.49, 10.1], "Ti93": [1.48, 0.33, 7.75], "Ti94": [1.51, 4.91, 1.52], "Ti97": [2.68, 5.05, 4.58], "Ti98": [5.1, 0.11, 7.52], "Ti103": [2.24, 3.19, 9.65], "C109": [4.08, 4.23, 6.0]}}, {"charge": "−4", "unpaired_electrons": 2, "carriers": "some trapped elsewhere in the film", "lowest_of_the_charges_tried_at_fermi_levels": "unknown, as one charge has no reliable energy", "bonds_of_the_added_C": "O at 1.28, O at 1.28, Ti at 2.17 Å", "atoms_with_most_spin": [{"atom": "Ti108", "spin": 0.87, "from_the_added_atom_angstrom": 6.3, "bonds": "O at 1.99, O at 2.02, O at 2.02, O at 2.06, O at 2.14, O at 2.16 Å"}, {"atom": "Ti74", "spin": 0.84, "from_the_added_atom_angstrom": 4.0, "bonds": "O at 1.97, O at 1.99, O at 2.04, O at 2.14, O at 2.15, O at 2.24, O at 2.40 Å"}, {"atom": "Ti89", "spin": 0.83, "from_the_added_atom_angstrom": 2.9, "bonds": "O at 1.91, O at 1.98, O at 1.99, O at 2.01, O at 2.05, O at 2.27 Å"}, {"atom": "Ti81", "spin": -0.83, "from_the_added_atom_angstrom": 3.2, "bonds": "O at 1.91, O at 2.04, O at 2.06, O at 2.07, O at 2.11, O at 2.22 Å"}], "other_minima": [{"uncorrected_energy_over_this_in_hse06_ev": 2.11, "unpaired_electrons": 0}], "unpaired_electrons_tried_in_either_method": [0, 2], "starts": {"HSE06": 2, "r²SCAN": 38}, "largest_force_ev_per_angstrom": 0.017, "relaxed_positions_of_atoms_that_moved_over_0.15_angstrom": {"O1": [8.83, 3.52, 10.47], "O3": [4.73, 6.73, 8.93], "O5": [5.7, 10.08, 2.27], "O6": [5.42, 1.76, 8.52], "O7": [6.92, 10.3, 8.35], "O11": [1.89, 2.27, 8.02], "O12": [2.77, 6.95, 7.48], "O13": [4.78, 0.68, 5.86], "O20": [10.46, 7.06, 7.67], "O26": [4.17, 1.48, 3.63], "O30": [9.79, 3.7, 7.77], "O31": [1.57, 1.15, 3.78], "O32": [7.44, 3.98, 4.7], "O41": [4.22, 2.98, 6.3], "O43": [4.78, 4.92, 6.86], "O46": [6.16, 7.97, 11.24], "O47": [2.06, 3.15, 5.13], "O48": [3.87, 4.0, 9.13], "O51": [0.48, 2.65, 10.28], "O60": [1.62, 4.73, 8.53], "O61": [6.23, 5.48, 3.24], "O62": [4.55, 5.92, 11.28], "O65": [8.29, 8.73, 6.84], "O67": [10.33, 3.71, 5.37], "O68": [1.25, 5.6, 5.95], "O71": [2.1, 0.39, 5.97], "Ti73": [9.98, 2.95, 0.92], "Ti74": [2.99, 5.93, 9.46], "Ti75": [6.88, 3.49, 2.97], "Ti76": [5.44, 3.51, 8.32], "Ti81": [1.0, 3.81, 6.96], "Ti82": [3.21, 1.62, 5.14], "Ti85": [5.7, 10.89, 3.9], "Ti93": [1.48, 0.33, 7.77], "Ti94": [1.49, 4.91, 1.56], "Ti97": [2.69, 5.04, 4.6], "Ti98": [5.11, 0.08, 7.51], "Ti103": [2.22, 3.21, 9.63], "C109": [4.09, 4.22, 6.04]}}]}